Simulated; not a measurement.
{"formula": "Hf3ZrS8", "space_group": "R-3m", "property": "point defect", "of": {"defect": "Nb on Hf's site"}, "method": {"name": "r²SCAN+rVV10 supercell at one k-point, searched from several starting structures in PBEsol, corrected for its size, and set against HSE06's band edges", "program": "VASP 6.6.1, with our DFT code for the band edges and the permittivity, and pydefect 0.10.1 for the correction"}, "notes": ["Charges from +1 to −3 were calculated, in a supercell of 48 atoms whose images lie 10.3 Å apart. There, at one mean-value k-point, away from Γ, VASP relaxed 18 defect structures with PBEsol, and then, with r²SCAN+rVV10, the best at each charge that the defect held. A relaxation stops, often at its first step in the second functional, once it is predicted to gain under 4 meV more in the first or 8 meV in the second, and that gain is counted. One that runs out of steps may have up to 50 meV left. The size correction (after Kumagai and Oba) uses a static permittivity of 5 to 38 by axis.", "Where Nb has a partly filled d or f shell, its levels are less sure, since r²SCAN misplaces such a shell.", "The remaining notes are on the crystal's structure and ground state.", "The gap in r²SCAN+rVV10 is typically 20 to 30% too narrow, by our tests."], "caution": "Some of these results are doubtful; see the notes after them.", "values": {"host_band_gap_eV": 1.7, "stable_charges": [1, 0, -1], "transition_levels": [{"charges": "+1/0", "above_valence_band_eV": 1.07, "below_conduction_band_eV": 0.63, "kind": "electron localised at the defect"}, {"charges": "0/-1", "above_valence_band_eV": null, "below_conduction_band_eV": null}], "formation_energy_with_fermi_level_at_valence_band_top_eV": {"+1": -0.33, "0": 0.74, "-1": 2.31, "-2": 4.18, "-3": 6.68}, "formation_energy_with_fermi_level_in_mid_gap_eV": 0.52, "growth_for_these_energies": {"favours_the_defect": "most", "chemical_potentials_from_elements_at_0_K_eV": {"Nb": -2.95, "Hf": -4.68}, "in_equilibrium_with": ["the phases into which the crystal would decompose, in its place", "solid HfS₂ from the Materials Project", "solid ZrS₂ from the Materials Project", "solid Nb₂₅S₄₈ from the Materials Project", "solid ZrS₃ from the Materials Project"]}, "unpaired_electrons": {"+1": 0, "0": 1, "-1": 2}, "capture_of_a_carrier": {"charge_before": 0, "captures": "hole", "zero_phonon_line_eV": 1.07, "relaxation_energy_eV": 0.32, "mean_phonon_energy_meV": 33, "huang_rhys_factor": 9.8, "classical_barrier_to_nonradiative_capture_eV": 0.44, "emission_peak_if_radiative_eV": 0.75, "emission_width_at_300_K_eV": 0.32}}, "structure": {"cell": {"a": 7.289, "c": 18.011}, "sites": [["Hf", "9d", 0.5, 0, 0.5], ["Zr", "3b", 0, 0, 0.5], ["S", "6c", 0, 0, 0.2463], ["S", "18h", 0.1653, 0.8347, 0.0868]], "relaxed_in": "r²SCAN+rVV10", "starting_structure": "a calculated one from the Alexandria database"}, "ground_state": {"method": "r²SCAN+rVV10", "program": "our DFT code", "energy_above_hull_meV_per_atom": 8, "magnetic_order": "none"}, "notes_on_the_results": {"notes": ["Aligned by the mean electrostatic potential, HSE06's valence-band top lies 0.31 eV below r²SCAN+rVV10's, and its conduction-band bottom 0.18 eV above r²SCAN+rVV10's, whose gap is 1.21 eV with the supercell's settings. These values leave out spin–orbit coupling, which hardly changes the ground state's gap. Unless it is said below, a deep level stays put while those edges move, so its depth changes by that edge's shift.", "At the level (+1/0) the electron is localised on a single Nb (one with 6 S neighbours). Its energy is taken from the orbital that it fills, in the distorted cell with that orbital empty, since r²SCAN would spread it out, and moves with the conduction-band bottom from r²SCAN to HSE06. The level (0/−1) isn't settled, since if the localised electron comes out too deep, it comes out too near the conduction band. The crossing (+1/−1) doesn't depend on that, and lies 1.32 eV above the valence-band top.", "At a charge of +1, it has 6 S at 2.48 Å, where Hf had 6 S at 2.54 Å. At a charge of −1, with two unpaired electrons and 76% of the atoms' spin on one Nb, it has 6 S at 2.54 to 2.59 Å, where Hf had 6 S at 2.54 Å. At a charge of 0 the defect has the localised electron. 61% of its orbital is on one Nb, with 15% in all on two Zr nearby. The Nb's 6 bonds to S, of 2.48 Å, lengthen by between 0.01 and 0.06 Å. Farther out, two Zr at 3.66 Å move most, by 0.08 Å inwards.", "These energies put the crystal 8 meV per atom above its competing phases of other formulas, which is within the functional's error, so it is taken as level with them, which narrows the chemical potentials' range or fixes them.", "At a charge of 0 the defect can capture a hole from the valence-band top, which frees 1.07 eV. The atoms then move, by 1.9 amu^½ Å in mass-weighted distance, and give 0.32 eV to phonons, so the emission peaks at 0.75 eV. Of that relaxation, 0.15 eV is the correction for the cell's size, mostly for the ions' polarisation beyond it. The motion and its forces are only those within the cell. By the forces that set off that motion, the phonons' mean energy is 33 meV, and so the Huang–Rhys factor is 9.8. That makes the band 0.24 eV wide at half its height in the cold, and 0.32 eV at 300 K. The two states' parabolas cross 0.44 eV up, which is the classical barrier to capture without light. Any error in HSE06's gap passes into these energies. Stiff modes rule the phonons' mean energy, so the Huang–Rhys factor is a lower bound. In our tests in GaN, this method's emission peaks were 0.15 to 0.9 eV too low.", "These numbers aren't settled, and are only for information. Counted from the valence-band top, the runs put the level (0/−1) at 1.57 eV.", "With the Fermi level less than 0.33 eV above the valence-band top its energy is below zero, so it would form until it had pushed the Fermi level back.", "The charge 0 is stable by only 0.25 eV, which is within this method's error, so it may not be stable at all. Each charge's spin was chosen at a k-point that splits degenerate levels, and in PBEsol unless another came close there, so a higher one may be the true one. Only the nearest neighbours are listed, so longer bonds may be left out."], "on_the_method": {"known_error": "Twenty donors' levels were 0.15 eV from measured ones on average, but the seven deeper than 0.1 eV were 0.4 off and the worst 1.4; formation energies were 0.5 eV off for Schottky and Frenkel pairs, nearly all in halides, and a like calculation of neutral oxygen vacancies was 0.8 eV off."}}, "run_times": {"this_property": ["Our DFT code, r²SCAN single point, 2 runs (12 atoms): 9 s (50 k-points) and 12 s (5×5×5 k-mesh) on 4 vCPUs (AMD EPYC).", "Our DFT code, r²SCAN single point with band energies, 2 runs (12 atoms, 50 k-points): 11 s (bands at 11 k-points) and 16 s (bands at 33 k-points) on 4 vCPUs (AMD EPYC).", "Our DFT code, HSE06 single point with band energies (12 atoms, 4×4×4 k-mesh, bands at 1 k-point): 67 s on 16 vCPUs (AMD EPYC).", "Our DFT code, r²SCAN single point with band energies (12 atoms, 4×4×4 k-mesh, bands at 4 k-points): 7 s on 4 vCPUs (AMD EPYC).", "Our DFT code, r²SCAN DFPT Γ-point phonons, permittivity and Born charges with their ground state (12 atoms, 108 k-points, 6×6×6 k-mesh for the density and further k-points of its own for the field's response): 78 s on 16 vCPUs (AMD EPYC).", "pydefect, finite-size charge corrections, 27 runs: 2 to 4 s each on 4 vCPUs (AMD EPYC), summing to 82 s.", "Its runs, timed or not, include those on the perfect crystal, and any on an element, but not those behind its hull of competing phases."]}}